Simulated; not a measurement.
{"material": "amorphous SiO₂/largely crystalline HfO₂ with an oxide layer of 75% Rb and 25% Ga", "family": "dipole layers between amorphous silica and largely crystalline hafnia", "design": {"dopant": "Ga", "codopant": "Rb", "share": 75}, "added_cations_1e14_per_cm2": {"Ga": 1.81, "Rb": 5.44}, "method": "Learned potentials made this structure. NEP89 quenched the two films, and PET-MAD relaxed them, and then, with every mass set to 25 u, melted the middle of the stack at 5000 K, held it at 3200 K for 4.5 ps, cooled it to 1400 K in 9 ps and then to 100 K, and relaxed it. r²SCAN at 500 eV (PAW, Γ point, dipole correction) then relaxed it for up to 12 steps, towards 0.12 eV/Å. Atoms tagged 0 stayed where the potentials put them, and those tagged 2 moved as one body. The undoped stacks' and crystalline oxides' values were calculated beforehand in the DFT code, with the same PAW files. A threshold shift is the vacuum step of a blank, which is the same stack with a layer of HfO₂, less this stack's.", "check_against_measurements": "This method missed its check: for six elements, differences between mean shifts were 0.32 V off, where 0.25 was allowed and predicting no change gives 0.44. That supports a large change's direction, and not its size. The other quantities are unchecked. No measured shift was compared for Ga. No measured shift was compared for Rb.", "limits": "There is no silicon channel, gate metal or fixed charge, and the layer was put at the interface by hand. The potentials have no explicit long-range electrostatics. PET-MAD's energies favour large dipoles more than r²SCAN's do, so it probably exaggerates differences between layers. The slab's free faces can set its gap. The melt's height is fixed by an assumed volume for each oxide, which the added thickness mostly repeats.", "note": "This is one small glass. Its step scatters from glass to glass by 0.6 to 1.2 V, depending on the layer, so only the mean of many is a prediction. A state's shares are as the DFT code divides it among the atoms, and another division would give other shares.", "zero_of_the_shifts": "The blank only adds HfO₂ to HfO₂, which should shift nothing, yet its vacuum step lies 0.26 ± 0.05 V from that of the stack with no layer, for an unknown cause. So the zero of these shifts is unsure by about that much, and those from the blank were mostly more negative than the measured ones.", "threshold_shift_of_all_cells_V": {"mean": -1.394, "standard_error": 0.114, "cells": 125, "mean_from_the_stack_with_no_layer": -1.127}, "r2SCAN": {"vacuum_step_hafnia_less_silica_eV": -2.68, "slab_gap_eV": 1.457, "highest_filled_state_shares": {"O": 0.94, "Si": 0.06, "Hf": 0.0, "Ga": 0.0, "Rb": 0.0}, "lowest_empty_state_shares": {"O": 0.47, "Si": 0.01, "Hf": 0.36, "Ga": 0.05, "Rb": 0.1}, "threshold_shift_V": 0.839, "largest_force_left_eV_per_angstrom": 0.519, "dopants": {"Ga": {"effective_coordination_number": 4.04, "oxygen_bond_angstrom": 1.876, "share_of_its_oxygens_on_Si": 0.12, "share_of_its_oxygens_on_Hf": 0.88}, "Rb": {"effective_coordination_number": 5.19, "oxygen_bond_angstrom": 2.873, "share_of_its_oxygens_on_Si": 0.74, "share_of_its_oxygens_on_Hf": 0.3}}, "Si_O_Si_bridges": 44, "oxygens_on_one_Si": 8, "O_O_bonds": 0}, "structure_from_the_learned_potentials": {"cell_angstrom": [10.5, 10.5, 29.0], "elements": "O Si O Si O O Si Si O Si O Si O O O O Si O O O O Si Si O O O Si O O O O O Si O O O O Si O O O O Si O O Si Si Si O O O Si O O Si O O O O O O Si Si O O O O O Si Si Si Si O Hf O O Hf O O O Hf Hf O O O Hf O Hf O Hf O O Hf O O O O Hf O O O O O Hf Hf O O Hf Hf O O Hf Hf O Hf O O Hf O O O O O O O O Hf O Hf O Hf O O O O O O Hf O O O Hf Hf Hf Ga O O Rb Ga Rb Rb O O O Rb O Rb Rb", "tags": "00111000011111000101011110011001010101110110101111110011011000000000001111222222211212111121222212111111212122222222212111122221112212121111211111111111111111", "positions_angstrom": [[10.264, 2.8, 5.286], [2.263, 7.018, 6.831], [1.415, 5.576, 10.478], [7.301, 0.577, 12.202], [4.462, 3.91, 10.496], [3.798, 2.827, 8.076], [10.419, 5.594, 7.326], [8.931, 3.667, 5.795], [3.517, 6.931, 5.828], [7.792, 8.358, 13.888], [5.993, 2.059, 9.324], [4.47, 2.527, 9.528], [7.853, 4.349, 11.864], [6.818, 0.067, 10.711], [2.628, 7.058, 8.411], [5.298, 7.05, 7.652], [6.586, 6.3, 8.244], [7.977, 9.665, 12.91], [7.691, 7.498, 8.309], [8.504, 6.578, 10.553], [1.378, 5.684, 6.648], [1.334, 4.3, 11.574], [5.455, 8.471, 16.073], [9.042, 2.831, 9.845], [1.733, 2.921, 10.786], [4.754, 1.205, 6.134], [3.985, 2.627, 6.471], [8.295, 0.646, 8.568], [2.494, 1.125, 12.741], [5.816, 10.239, 8.105], [1.142, 0.468, 5.916], [4.599, 9.814, 16.45], [9.658, 3.0, 8.356], [6.365, 8.317, 17.447], [2.437, 2.69, 5.923], [2.06, 4.641, 12.923], [10.167, 6.987, 8.103], [7.561, 5.96, 11.766], [3.821, 6.553, 10.623], [6.147, 1.087, 13.142], [7.506, 3.908, 5.009], [1.087, 0.267, 10.732], [6.833, 0.623, 9.101], [3.308, 9.922, 7.227], [10.258, 3.906, 11.943], [5.055, 7.336, 6.064], [0.772, 9.459, 9.813], [9.048, 7.472, 9.246], [6.187, 5.602, 9.605], [8.531, 1.744, 12.136], [9.772, 8.778, 9.917], [4.993, 5.44, 10.664], [1.452, 8.335, 6.323], [1.031, 9.946, 8.323], [2.335, 6.811, 9.979], [3.618, 1.346, 10.298], [5.306, 8.948, 5.841], [1.765, 8.279, 10.461], [7.9, 6.931, 13.056], [5.923, 6.235, 5.199], [10.247, 4.506, 8.509], [1.723, 9.815, 6.901], [6.281, 4.722, 5.77], [6.855, 5.044, 7.259], [4.933, 3.802, 5.842], [8.547, 2.899, 7.178], [9.44, 5.187, 6.105], [0.447, 2.175, 7.771], [0.943, 2.064, 6.202], [4.836, 10.209, 6.799], [2.218, 1.426, 11.209], [8.92, 3.168, 11.397], [2.489, 0.173, 18.334], [0.753, 9.426, 18.485], [0.69, 6.378, 23.928], [0.684, 8.819, 23.989], [9.439, 2.432, 23.567], [2.435, 6.427, 21.969], [4.185, 6.376, 23.926], [2.436, 1.179, 21.985], [2.435, 7.673, 23.558], [4.405, 4.002, 18.295], [9.491, 8.036, 18.011], [9.436, 9.152, 22.176], [4.404, 7.873, 19.755], [5.938, 2.431, 23.567], [4.033, 0.014, 20.352], [4.215, 9.549, 18.531], [9.424, 5.294, 18.319], [2.502, 6.795, 19.858], [5.933, 6.431, 21.968], [4.409, 2.474, 19.768], [0.688, 5.014, 22.451], [2.436, 3.897, 22.17], [7.687, 8.82, 23.991], [0.687, 3.576, 23.986], [0.692, 0.088, 20.242], [9.436, 7.675, 23.559], [4.141, 5.304, 20.186], [2.596, 8.061, 18.075], [7.533, 2.443, 19.974], [6.029, 5.401, 18.354], [6.049, 0.099, 18.691], [9.487, 6.672, 19.765], [4.186, 10.266, 22.467], [0.67, 2.586, 20.213], [9.439, 6.427, 21.972], [0.64, 4.002, 18.81], [7.688, 10.267, 22.469], [5.938, 3.902, 22.172], [7.688, 1.134, 23.944], [2.437, 2.429, 23.567], [0.686, 10.266, 22.468], [9.44, 3.897, 22.168], [7.69, 5.014, 22.449], [0.69, 1.132, 23.944], [4.185, 8.818, 23.987], [9.42, 1.395, 19.878], [4.188, 1.132, 23.943], [4.375, 7.306, 15.844], [0.718, 9.524, 16.471], [7.711, 5.229, 20.32], [2.382, 2.989, 18.354], [5.938, 9.156, 22.18], [7.69, 3.576, 23.982], [5.937, 1.183, 21.985], [5.936, 7.674, 23.558], [9.388, 0.063, 18.319], [7.76, 9.356, 18.677], [9.453, 2.836, 18.305], [4.186, 5.013, 22.45], [2.436, 9.152, 22.176], [0.722, 7.85, 19.899], [9.437, 1.178, 21.986], [2.076, 5.578, 18.343], [7.685, 6.379, 23.922], [3.679, 4.673, 16.54], [2.514, 1.528, 19.877], [0.629, 5.32, 20.358], [7.668, 7.756, 19.887], [4.186, 3.575, 23.983], [7.681, 3.962, 18.662], [2.753, 6.449, 16.601], [5.954, 6.584, 19.903], [5.925, 1.416, 20.054], [0.955, 6.678, 15.826], [6.11, 3.057, 17.7], [6.808, 1.113, 15.808], [10.242, 8.004, 16.219], [4.417, 9.463, 11.843], [2.532, 1.086, 15.657], [7.921, 10.411, 20.398], [9.009, 8.292, 14.931], [6.394, 8.567, 14.723], [0.306, 9.936, 13.288], [5.898, 5.888, 11.958], [4.43, 3.387, 13.436], [10.142, 4.813, 14.449]]}, "structure_after_r2SCAN": {"cell_angstrom": [10.5, 10.5, 29.0], "elements": "O Si O Si O O Si Si O Si O Si O O O O Si O O O O Si Si O O O Si O O O O O Si O O O O Si O O O O Si O O Si Si Si O O O Si O O Si O O O O O O Si Si O O O O O Si Si Si Si O Hf O O Hf O O O Hf Hf O O O Hf O Hf O Hf O O Hf O O O O Hf O O O O O Hf Hf O O Hf Hf O O Hf Hf O Hf O O Hf O O O O O O O O Hf O Hf O Hf O O O O O O Hf O O O Hf Hf Hf Ga O O Rb Ga Rb Rb O O O Rb O Rb Rb", "tags": "00111000011111000101011110011001010101110110101111110011011000000000001111222222211212111121222212111111212122222222212111122221112212121111211111111111111111", "positions_angstrom": [[10.264, 2.8, 5.286], [2.263, 7.018, 6.831], [1.416, 5.57, 10.481], [7.384, 0.478, 12.089], [4.532, 3.886, 10.475], [3.798, 2.827, 8.076], [10.419, 5.594, 7.326], [8.931, 3.667, 5.795], [3.517, 6.931, 5.828], [8.366, 8.338, 13.652], [6.069, 2.062, 9.278], [4.546, 2.517, 9.481], [7.951, 4.346, 11.866], [6.89, 0.023, 10.614], [2.628, 7.058, 8.411], [5.298, 7.05, 7.652], [6.586, 6.3, 8.244], [8.27, 9.646, 12.706], [7.691, 7.498, 8.309], [8.542, 6.558, 10.51], [1.378, 5.684, 6.648], [1.42, 4.241, 11.51], [6.084, 8.435, 15.864], [9.061, 2.826, 9.852], [1.801, 2.916, 10.636], [4.754, 1.205, 6.134], [3.985, 2.627, 6.471], [8.36, 0.647, 8.482], [2.632, 1.224, 12.625], [5.816, 10.239, 8.105], [1.142, 0.468, 5.916], [5.303, 9.826, 16.134], [9.658, 3.0, 8.356], [6.652, 8.192, 17.457], [2.437, 2.69, 5.923], [2.202, 4.561, 12.833], [10.167, 6.987, 8.103], [7.618, 5.936, 11.713], [3.837, 6.527, 10.62], [6.198, 0.81, 13.08], [7.506, 3.908, 5.009], [1.145, 0.267, 10.729], [6.915, 0.619, 9.01], [3.308, 9.922, 7.227], [10.37, 3.769, 11.968], [5.055, 7.336, 6.064], [0.78, 9.458, 9.818], [9.059, 7.491, 9.221], [6.218, 5.619, 9.617], [8.516, 1.747, 12.141], [9.782, 8.781, 9.913], [5.021, 5.428, 10.661], [1.452, 8.335, 6.323], [1.031, 9.946, 8.323], [2.343, 6.799, 9.976], [3.699, 1.311, 10.208], [5.306, 8.948, 5.841], [1.781, 8.269, 10.443], [8.04, 6.889, 12.993], [5.923, 6.235, 5.199], [10.247, 4.506, 8.509], [1.723, 9.815, 6.901], [6.281, 4.722, 5.77], [6.855, 5.044, 7.259], [4.933, 3.802, 5.842], [8.547, 2.899, 7.178], [9.44, 5.187, 6.105], [0.447, 2.175, 7.771], [0.943, 2.064, 6.202], [4.836, 10.209, 6.799], [2.303, 1.436, 11.094], [8.983, 3.147, 11.398], [3.173, 0.178, 17.908], [1.417, 9.512, 18.005], [1.397, 6.48, 23.436], [1.392, 8.922, 23.498], [10.146, 2.534, 23.075], [3.142, 6.529, 21.477], [4.892, 6.479, 23.434], [3.144, 1.282, 21.493], [3.143, 7.775, 23.066], [5.107, 4.082, 17.818], [10.081, 8.097, 17.491], [10.143, 9.254, 21.684], [4.99, 7.963, 19.532], [6.646, 2.534, 23.075], [4.77, 0.153, 19.894], [4.915, 9.544, 18.178], [10.111, 5.359, 17.812], [3.18, 6.831, 19.368], [6.64, 6.533, 21.476], [5.094, 2.572, 19.296], [1.396, 5.117, 21.959], [3.144, 4.0, 21.678], [8.394, 8.922, 23.499], [1.394, 3.679, 23.494], [1.369, 0.18, 19.763], [10.143, 7.778, 23.068], [4.838, 5.388, 19.661], [3.396, 8.051, 17.593], [8.23, 2.533, 19.507], [6.736, 5.456, 17.892], [6.759, 0.186, 18.242], [10.159, 6.735, 19.26], [4.894, 10.369, 21.975], [1.371, 2.678, 19.732], [10.146, 6.53, 21.48], [1.347, 4.067, 18.311], [8.395, 10.37, 21.978], [6.645, 4.005, 21.68], [8.395, 1.237, 23.452], [3.144, 2.532, 23.076], [1.394, 10.369, 21.976], [10.148, 4.0, 21.676], [8.397, 5.116, 21.957], [1.397, 1.235, 23.452], [4.892, 8.92, 23.496], [10.129, 1.49, 19.39], [4.895, 1.234, 23.451], [5.055, 7.352, 15.285], [1.374, 9.582, 16.006], [8.418, 5.337, 19.823], [3.073, 3.03, 17.863], [6.645, 9.258, 21.688], [8.397, 3.679, 23.49], [6.644, 1.286, 21.493], [6.643, 7.776, 23.066], [10.071, 0.132, 17.845], [8.431, 9.442, 18.268], [10.149, 2.902, 17.821], [4.894, 5.116, 21.959], [3.143, 9.255, 21.684], [1.395, 7.923, 19.345], [10.145, 1.281, 21.494], [2.769, 5.604, 17.841], [8.392, 6.482, 23.43], [4.403, 4.726, 16.061], [3.204, 1.603, 19.38], [1.332, 5.405, 19.857], [8.387, 7.86, 19.48], [4.893, 3.677, 23.492], [8.37, 4.04, 18.198], [3.435, 6.482, 16.1], [6.624, 6.743, 19.365], [6.609, 1.53, 19.567], [1.629, 6.716, 15.403], [6.809, 3.12, 17.238], [7.413, 1.188, 15.429], [10.929, 8.057, 15.72], [4.46, 9.383, 11.535], [3.334, 0.907, 15.156], [8.651, 10.5, 19.919], [9.825, 8.207, 14.293], [7.386, 8.623, 14.927], [0.275, 10.806, 13.433], [5.955, 5.855, 11.954], [4.658, 3.384, 13.323], [10.31, 5.109, 14.265]]}, "run_times": ["melt and quench of 2 cells with the learned potential PET-MAD, 64 runs (158 atoms): 2,617 to 5,335 s each on 4 vCPUs (AMD EPYC, Intel Xeon).", "r²SCAN relaxation, 125 runs (158 atoms): 124 to 1,173 s each on 16 vCPUs (AMD EPYC, Intel Xeon).", "HSE06 single point, 4 runs (158 atoms): 615 to 832 s each on 16 vCPUs (Intel Xeon)."]}